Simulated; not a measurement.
{"formula": "ScRhTe", "space_group": "F-43m", "property": "large polarons", "method": {"name": "r²SCAN, by Fröhlich's model and Feynman's solution of it, from the band masses, the Born charges and the vibrations at Γ", "program": "our DFT code", "known_error": "In our tests on six simple semiconductors and halides, the electrons' coupling lay within 20% of the value that follows from measurements in five (listed by Devreese, arXiv:cond-mat/0004497) and was half of it in CuCl (whose measured phonon we took from memory), and holes, edges of d or f bands and compounds of Pb, Bi or Po weren't tested."}, "notes": ["Spin–orbit coupling is left out. Where an edge is made of the levels of Te, other than s levels, it can change that carrier's mass severalfold, and the other values change with the mass.", "Masses are in electron masses, at the polar phonons' energy from each band edge, and α is the Fröhlich coupling. The model leaves out short-range forces, which can trap a carrier whatever its α.", "Here k is in the reciprocal vectors of the cell that is given."], "caution": "Some of these results are doubtful; see the notes after them.", "structure": {"cell": {"a": 6.276}, "sites": [["Sc", "4a", 0, 0, 0], ["Rh", "4c", 0.25, 0.25, 0.25], ["Te", "4b", 0.5, 0.5, 0.5]], "relaxed_in": "r²SCAN", "starting_structure": "a calculated one from the Materials Project"}, "values": {"electron_frohlich_coupling": null, "electron_polaron_binding_meV": null, "electron_polaron_mass_m_e": null, "hole_frohlich_coupling": 0.212, "hole_polaron_binding_meV": 6.1, "hole_polaron_mass_m_e": 0.32, "mean_longitudinal_polar_phonon_meV": 29}, "ground_state": {"method": "r²SCAN", "program": "our DFT code", "energy_above_hull_meV_per_atom": 0, "magnetic_order": "none"}, "repeats": [{"of": "large polarons", "report": ["Where the record gives no value, any figure that this repeat has for it isn't a value either.", "Large polarons: not repeated. In r²SCAN the least direct gap is only 0.84 eV, and under 1 eV VASP's response needs more k-points than we give it time for."]}], "notes_on_the_results": {"notes": ["ε∞ is 15.08 and ε₀ is 20.3, and 1/ε∞ − 1/ε₀, as a mean over directions, is 0.0170. The longitudinal polar modes that screen most lie between 22 and 31 meV.", "Electrons, at Γ: the conductivity mass is 0.92, and α uses ⟨√m⟩² = 1.0. Summed over the polar modes, α is 0.38, and with a mean phonon of 29 meV the length √(ħ/2mω) is 11.3 Å. The polaron is bound by 10.9 meV, and its mass is 0.98. None of these numbers for the electrons counts as a value, since their band is so far from a parabola that the fitted conductivity mass may be far too light, and since in r²SCAN another valley at a point near k = (0.3, 0, 0), or a flat stretch of the band, lies within 0.05 eV of their edge, and the model leaves that out.", "Holes, at Γ: the conductivity mass is 0.31, and α uses ⟨√m⟩² = 0.33, over 3 bands. Summed over the polar modes, α is 0.21, and with a mean phonon of 29 meV the length √(ħ/2mω) is 20.0 Å. The polaron is bound by 6.1 meV, and its mass is 0.32. By direction and band, the masses run from about 0.10 to 1.4 or more, so one mass stands for them only roughly.", "With so narrow a calculated gap, ε∞ and a light band's mass can be far off, and the polarons' values with them.", "The remaining notes are on the crystal's structure and ground state.", "Without spin–orbit coupling, a narrow gap in r²SCAN of a compound of Sb, Te, Hg or Tl can be too wide as well as too narrow."]}, "run_times": {"this_property": ["Our DFT code, r²SCAN DFPT Γ-point phonons, permittivity and Born charges with their ground state (3 atoms, 7×7×7 k-mesh, further k-points of its own for the field's response): 24 s on 4 vCPUs (AMD EPYC).", "Our DFT code, r²SCAN single point with band energies, 4 runs (3 atoms, 7×7×7 k-mesh): from 5 s to 6 s (both of those: bands at 6 k-points) on 4 vCPUs (AMD EPYC), summing to 22 s.", "Together these used 3.1 vCPU-minutes."]}}